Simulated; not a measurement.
{"formula": "CrMnFe", "space_group": "P3m1", "property": "Bader charges", "method": {"name": "r²SCAN, with Bader's analysis of the density", "program": "our DFT code", "known_error": "In our tests on over 100 crystals, our DFT code's and VASP's mean charges of an element differed by 0.01 e in the median, and by about 0.3 e at most, in perchlorates, where our DFT code's match a calculation with all the electrons."}, "notes": ["A Bader charge is not an oxidation state: in a salt it's usually smaller, and in an alloy it also counts how the atoms share the space.", "Our own script averages the atoms' charges, and gives any maximum of the density on a bond between two like atoms of a non-metal or metalloid to those atoms.", "Electrons between the atoms, as in an electride, count as an atom's unless the density has a maximum there.", "The remaining notes are on the crystal's structure and ground state.", "r²SCAN puts the magnetic metals Cr, Fe and Co too low in energy beside many of their compounds, so one that has been made can seem unstable, most of all where that element is among its competing phases.", "r²SCAN can give a metal moments that are too large, or that the real one lacks, and can choose the wrong order.", "r²SCAN's large moments on Mn made several metals' volumes over 5% too large in our tests."], "values": {"mean_charges_e": {"Cr": 0.24, "Mn": 0.02, "Fe": -0.26}, "mean_basin_volumes_Å3": {"Cr": 12.0, "Mn": 12.3, "Fe": 12.9}}, "structure": {"cell": {"a": 4.072, "c": 2.594}, "sites": [["Cr", "1a", 0, 0, 0], ["Mn", "1b", "1/3", "2/3", 0.3232], ["Fe", "1c", "2/3", "1/3", 0.7022]], "relaxed_in": "r²SCAN", "starting_structure": "a calculated one from the Alexandria database"}, "ground_state": {"method": "r²SCAN", "program": "our DFT code", "energy_above_hull_meV_per_atom": 186, "magnetic_order": "ferrimagnetic"}, "run_times": {"this_property": ["Our DFT code, r²SCAN single point with Bader charges (3 atoms, 6,400 k-points, spin-polarised): 2.4 min on 4 vCPUs (Intel Xeon)."]}}